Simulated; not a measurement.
{"formula": "Cs4NpCl7", "space_group": "C2/m", "property": "effective masses", "method": {"name": "r²SCAN+rVV10 without spin–orbit coupling or phonons, as the bare bands' conductivity masses, averaged over each edge's carriers at 300 K", "program": "The DFT code and BoltzTraP2 26.3.1"}, "notes": ["A carrier's mass is the harmonic mean over directions.", "The distance to the next band is the least at one k-point, among the states within 0.1 eV of the edge.", "The masses are averaged over magnetic domains.", "The moments are held in their order, which a real crystal may have lost at 300 K. Another order, even of nearly the same energy, can halve or double a heavy mass.", "Values are capped at 50 mₑ. A heavier mass is only rough, and the interpolation's noise can make it far too light.", "In reality an actinide's 5f bands are much changed by spin–orbit coupling and by correlation, which are left out, so the figures for any edge that is made of them are only a rough guide.", "The remaining notes are on the crystal's structure and ground state.", "A partly filled 5f shell has several states in r²SCAN, and a calculation can end in one that is up to 0.1 eV per atom above the lowest, with another gap and another ranking of the magnetic orders.", "The ground state's moments on neptunium are the spins alone, without the orbital moments that spin–orbit coupling brings. The real moments on neptunium, and their order, may be quite different, or they may vanish.", "r²SCAN puts the filled 5f levels of neptunium too high and the empty ones too low, so the real gap may be much wider than r²SCAN's, as it was by 1.5 to 2 eV in our tests of three dioxides.", "With spin–orbit coupling a gap in r²SCAN+rVV10 is usually too narrow, so it needn't be nearer the real one than the gap without.", "r²SCAN+rVV10 can choose the wrong magnetic order, or give one to a crystal that really has none."], "caution": "Some of these results are doubtful; see the notes after them.", "values": {"electron_mass_mₑ": "over 50", "electron_masses_by_direction_mₑ": {"along b": "over 50", "along a": "over 50", "normal to the ab plane": "over 50"}, "electron_density_of_states_mass_mₑ": 18, "effective_density_of_conduction_states_at_300_K_per_cm3": 1.9e+21, "distance_to_the_next_conduction_band_of_its_spin_eV": 0.06, "hole_mass_mₑ": "over 50", "hole_masses_by_direction_mₑ": {"along a": "over 50", "along b": "over 50", "normal to the ab plane": "over 50"}, "hole_density_of_states_mass_mₑ": 15, "effective_density_of_valence_states_at_300_K_per_cm3": 1.4e+21, "distance_to_the_next_valence_band_of_its_spin_eV": 0.15}, "structure": {"cell": {"a": 17.164, "b": 5.585, "c": 11.579, "beta": 124.52}, "sites": [["Cs", "4i", 0.2666, 0, 0.6575], ["Cs", "4i", 0.4223, 0, 0.2341], ["Np", "2a", 0, 0, 0], ["Cl", "2b", 0, 0.5, 0], ["Cl", "4i", 0.0767, 0, 0.2773], ["Cl", "4i", 0.1704, 0, 0.0354], ["Cl", "4i", 0.3622, 0, 0.4615]], "relaxed_in": "r²SCAN+rVV10", "starting_structure": "a calculated one from the Alexandria database"}, "ground_state": {"method": "r²SCAN+rVV10", "program": "dft", "energy_above_hull_meV_per_atom": 68, "magnetic_order": "antiferromagnetic", "kind_of_order_is_decided_in_this_method": false}, "notes_on_the_results": {"notes": ["Electrons: 180 mₑ along b, 790 along a and 37000 normal to the ab plane, with a harmonic mean of 450. Their density-of-states mass, with all bands and valleys, is 17.6 mₑ. At the edge's own wavevector, the next band of its spin lies 0.08 eV higher. Among the states within 0.1 eV of the edge, that vertical distance falls to about 0.06 eV.", "Holes: 82 mₑ along a, 220 along b and 5500 normal to the ab plane, with a harmonic mean of 180. Their density-of-states mass, with all bands and valleys, is 14.5 mₑ. At the edge's own wavevector, the next band of its spin lies 0.17 eV lower. Among the states within 0.1 eV of the edge, that vertical distance falls to about 0.15 eV.", "The gap of these bands, 1.85 eV, is well under HSE06's, 3.78, so their edges may be other states than the real ones, or have other shapes.", "The magnetic cell is twice as large as the crystal's primitive cell. That folds the bands, so the next band can be the same one, brought from another wavevector.", "The remaining notes are on the crystal's structure and ground state.", "In its magnetic order, a distortion strains the crystal by up to 0.6% and shifts atoms by up to 0.06 Å, which is averaged out in the structure that is given."], "on_the_method": {"known_error": "We have no test on magnets or on bands as narrow as its electrons' and holes', whose masses depend strongly on the functional, and whose real carriers often hop as small polarons."}}, "run_times": {"this_property": ["r²SCAN+rVV10 single point with band energies, 4 runs (24 atoms, 60 k-points, spin-polarised): from 3.6 min (bands at 40 k-points) to 8.7 min (bands at 320 k-points) on 16 vCPUs (Intel Xeon), summing to 25 min.", "BoltzTraP2, band interpolation and Boltzmann transport (24 atoms, 14 bands, 42 irreducible k-points): 4 s on 4 vCPUs (AMD EPYC).", "Together these used 6.6 vCPU-hours."]}}